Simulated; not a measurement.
{"formula": "CuBSe2", "space_group": "I-42d", "property": "Seebeck coefficient against doping and temperature", "of": {"carriers": "electrons"}, "method": {"name": "Boltzmann equation at a constant relaxation time, on r²SCAN's bands with spin–orbit coupling", "program": "The DFT code and BoltzTraP2 26.3.1", "known_error": "In our only tests with gaps over 1 eV in r²SCAN, on three oxides and TiCoSb, whose gaps reach 2.2 eV, it fell short of all 14 measured coefficients, typically by a third."}, "notes": ["BoltzTraP2 interpolated the bands from 196 k-points that symmetry leaves distinct, and misses further points near the edges by about 2 meV.", "Each mass is that of one parabolic band with as many electrons and the same conductivity or Seebeck coefficient.", "The values without an axis are for grains of all orientations side by side.", "While one sign of carrier conducts, the coefficient depends on how the relaxation time changes with energy, and not on its length. The second set of values has scattering in proportion to the density of states, which in doped crystals missed measurements by more, nearly always falling short, and sometimes had the wrong sign.", "Doping only moves the Fermi level in the static crystal's bands, which is crude at 10²¹ per cm³. Phonon drag and polarons are left out, and whether the crystal can be so doped or so heated isn't calculated.", "The remaining notes are on the crystal's structure and ground state.", "r²SCAN puts Cu's and Ag's filled d levels too high, so such a compound's gap is typically 0.6 to 1.1 eV too narrow, and can close."], "caution": "Some of these results are doubtful; see the notes after them.", "values": {"net_doping_per_cm3": [1e+18, 1e+19, 1e+20, 1e+21], "seebeck_coefficient_microvolt_per_K": {"300 K": [-394, -206, -92, -42], "600 K": [-527, -334, -185, -86], "900 K": [-628, -432, -256, -124]}, "seebeck_coefficient_with_scattering_by_density_of_states_microvolt_per_K": {"300 K": [-340, -157, -14, -9], "600 K": [-430, -236, -69, -20], "900 K": [-497, -301, -123, -32]}, "seebeck_coefficient_by_axis_microvolt_per_K": {"a": {"300 K": [-393, -204, -86, -38], "600 K": [-518, -326, -175, -80], "900 K": [-615, -420, -245, -116]}, "c": {"300 K": [-401, -214, -112, -49], "600 K": [-556, -364, -213, -99], "900 K": [-662, -466, -286, -139]}}, "conductivity_over_relaxation_time_1e18_per_ohm_m_s": {"300 K": [0.064, 0.63, 5.9, 53], "600 K": [0.06, 0.6, 5.8, 51], "900 K": [0.056, 0.56, 5.5, 47]}, "conductivity_over_relaxation_time_by_axis_1e18_per_ohm_m_s": {"a": {"300 K": [0.076, 0.75, 6.8, 54], "600 K": [0.07, 0.69, 6.4, 50], "900 K": [0.062, 0.61, 5.8, 46]}, "c": {"300 K": [0.038, 0.38, 4.2, 52], "600 K": [0.041, 0.42, 4.5, 51], "900 K": [0.045, 0.45, 4.7, 48]}}, "undoped_seebeck_coefficient_microvolt_per_K": {"900 K": -310}, "undoped_seebeck_coefficient_with_scattering_by_density_of_states_microvolt_per_K": {"900 K": -552}, "undoped_seebeck_coefficient_by_axis_microvolt_per_K": {"a": {"900 K": -354}, "c": {"900 K": -203}}, "undoped_conductivity_over_relaxation_time_1e18_per_ohm_m_s": {"900 K": 0.00015}, "undoped_conductivity_over_relaxation_time_by_axis_1e18_per_ohm_m_s": {"a": {"900 K": 0.00016}, "c": {"900 K": 0.00013}}, "undoped_carriers_of_each_sign_per_cm3": {"900 K": 1700000000000000.0}, "fermi_level_above_the_conduction_band_bottom_eV": {"300 K": [-0.05, 0.02, 0.15, 0.38], "600 K": [-0.17, -0.04, 0.12, 0.37], "900 K": [-0.32, -0.14, 0.06, 0.34]}, "conductivity_mass_in_electron_masses": {"300 K": [0.44, 0.45, 0.48, 0.53], "600 K": [0.47, 0.47, 0.49, 0.56], "900 K": [0.5, 0.5, 0.52, 0.6]}, "seebeck_mass_in_electron_masses": {"300 K": [0.46, 0.47, 0.7, 1.4], "600 K": [0.65, 0.67, 0.91, 1.5], "900 K": [0.94, 0.96, 1.1, 1.6]}, "highest_power_factor_over_relaxation_time_1e10_W_per_m_K2_s": {"300 K": 11, "600 K": 37, "900 K": 72}, "doping_at_that_power_factor_per_cm3": {"300 K": 4e+20, "600 K": 1e+21, "900 K": 1e+21}, "seebeck_coefficient_at_that_power_factor_microvolt_per_K": {"300 K": -68, "600 K": -86, "900 K": -124}, "with_a_coefficient_of_at_least_100_microvolt_per_K": {"highest_power_factor_over_relaxation_time_1e10_W_per_m_K2_s": {"300 K": 3.7, "600 K": 37}, "doping_at_that_power_factor_per_cm3": {"300 K": 6e+19, "600 K": 7e+20}, "seebeck_coefficient_at_that_power_factor_microvolt_per_K": {"300 K": -100, "600 K": -101}}, "gap_of_these_bands_eV": 1.68}, "structure": {"cell": {"a": 5.287, "c": 9.67}, "sites": [["Cu", "4a", 0, 0, 0], ["B", "4b", 0, 0, 0.5], ["Se", "8d", 0.2964, 0.25, 0.125]], "relaxed_in": "r²SCAN", "starting_structure": "a calculated one from the Materials Project"}, "ground_state": {"method": "r²SCAN", "program": "dft", "energy_above_hull_meV_per_atom": 42, "magnetic_order": "none"}, "notes_on_the_results": {"notes": ["The bands have a gap of 1.68 eV, against a gap of 1.71 eV without spin–orbit coupling.", "Within 0.3 eV of their bottom, the conduction bands have minima at Γ (one valley) and at a point near k = (0.23, 0, 0.99) (4 valleys, 0.18 eV higher). Here k is in the reciprocal axes of the conventional cell. Valleys with a barrier of under 15 meV between them count as one.", "The undoped values hang on the gap, and the coefficient above all on the assumption that electrons and holes have the same relaxation time. At 900 K they hold only for a perfect crystal, since a real one's defects can outnumber so few carriers. At 900 K the coefficient can be tens of μV/K off, since the sums count no state over 18 kT from the Fermi level. At 300 and 600 K the gap is too wide for the sums to give them.", "The highest power factor is sought among the dopings of 10¹⁷ to 10²¹ per cm³ that give the coefficient the carriers' own sign, and leave the Fermi level within 0.5 eV of the gap. At 600 and 900 K it is still rising at one of those limits. At 300 and 600 K its coefficient is under 100 μV/K in size, so the carriers' own conduction of heat would leave a poor thermoelectric."]}, "run_times": {"this_property": ["r²SCAN+SOC single point with band energies, 3 runs (8 atoms, 75 k-points): from 21 s (bands at 38 k-points) to 21 s (bands at 93 k-points) on 16 vCPUs (AMD EPYC), summing to 63 s.", "BoltzTraP2, band interpolation and Boltzmann transport (8 atoms, 16 bands, 196 irreducible k-points): 7 s on 4 vCPUs (Intel Xeon).", "BoltzTraP2, band interpolation and search for valleys (8 atoms, 16 bands, 196 irreducible k-points): 3 s on 4 vCPUs (Intel Xeon).", "Together these used 17 vCPU-minutes."]}}